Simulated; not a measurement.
{"formula": "Y4Si3S12", "space_group": "R3c", "property": "electric field gradients and quadrupole couplings", "method": {"name": "r²SCAN", "program": "dft", "known_error": "In our tests on 74 crystals, 83 quadrupole couplings of various elements lay typically 10% from the measured ones, and within 25% four times in five, though small ones can be far off."}, "notes": ["The gradients are for atoms at rest. Vzz is the tensor's principal value of largest size. A coupling is the size of eQVzz/h, for the isotope's tabulated quadrupole moment Q (Stone, IAEA, INDC(NDS)-0833, 2021). A site's number counts its element's sites in the structure's order.", "The remaining notes are on the crystal's structure and ground state.", "The gap in r²SCAN is typically 20 to 30% too narrow, by our tests."], "caution": "Some of these results are doubtful; see the notes after them.", "structure": {"cell": {"a": 18.958, "c": 7.722}, "sites": [["Y", "6a", 0, 0, 0], ["Y", "18b", 0.0073, 0.2351, 0.2192], ["Si", "18b", 0.1474, 0.4678, 0.333], ["S", "18b", 0.0655, 0.3978, 0.5332], ["S", "18b", 0.0864, 0.2036, 0.5132], ["S", "18b", 0.124, 0.0606, 0.2488], ["S", "18b", 0.1498, 0.3802, 0.1683]], "relaxed_in": "r²SCAN", "starting_structure": "a guess, made by putting other elements into another crystal's structure, and relaxing or resizing it with learned potentials"}, "values": {"sites": {"Y1": {"Vzz_1e21_V_per_m2": -5.28, "asymmetry": 0.0}, "Y2": {"Vzz_1e21_V_per_m2": 6.37, "asymmetry": 1.0}, "Si": {"Vzz_1e21_V_per_m2": 2.0, "asymmetry": 0.8}, "S1": {"Vzz_1e21_V_per_m2": 12.0, "asymmetry": 0.47, "Vzz_axis": "towards a neighbouring Si", "isotope": "33S", "quadrupole_coupling_size_MHz": 20.1, "highest_NQR_line_MHz": 10.4}, "S2": {"Vzz_1e21_V_per_m2": 9.31, "asymmetry": 0.59, "Vzz_axis": "towards a neighbouring Si", "isotope": "33S", "quadrupole_coupling_size_MHz": 15.6, "highest_NQR_line_MHz": 8.25}, "S3": {"Vzz_1e21_V_per_m2": 9.1, "asymmetry": 0.27, "Vzz_axis": "towards a neighbouring Si", "isotope": "33S", "quadrupole_coupling_size_MHz": 15.3, "highest_NQR_line_MHz": 7.73}, "S4": {"Vzz_1e21_V_per_m2": 8.77, "asymmetry": 0.35, "Vzz_axis": "towards a neighbouring Si", "isotope": "33S", "quadrupole_coupling_size_MHz": 14.7, "highest_NQR_line_MHz": 7.51}}}, "ground_state": {"method": "r²SCAN", "program": "dft", "energy_above_hull_meV_per_atom": 16, "magnetic_order": "none"}, "notes_on_the_results": {"notes": ["By Löwdin's projections, S1's p orbital along the axis of Vzz holds 1.35 electrons, and the two across it 1.70 each on average; S2's p orbital along the axis of Vzz holds 1.37 electrons, and the two across it 1.68 each on average; S3's p orbital along the axis of Vzz holds 1.39 electrons, and the two across it 1.67 each on average. These counts move charge from anions to cations, so they compare only between sites with like neighbours, and to about 0.03 electron. In our tests such counts followed large changes of a gradient, but not always those of about 10%.", "Where the asymmetry is near 1, Vzz's sign and axis say little.", "The remaining notes are on the crystal's structure and ground state.", "The crystal lies 16 meV per atom above another structure of this formula, one built by analogy with a form of Gd₄Si₃S₁₂, in space group P2_1/c."]}, "run_times": {"this_property": ["r²SCAN single point with electric field gradients (38 atoms, 54 k-points): 18 s on 16 vCPUs (AMD EPYC).", "r²SCAN single point (38 atoms, 54 k-points): 22 s on 16 vCPUs (AMD EPYC).", "Together these used 11 vCPU-minutes."]}}